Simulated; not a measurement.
{"material": "amorphous Sc₀.₇Y₀.₃O₁.₅ on 4H-SiC", "family": "amorphous insulators on GaN and silicon carbide", "design": {"channel": "4H-SiC", "host": "Sc", "guest": "Y", "share": 0.3, "nitrogen": 0}, "what": "one periodic stack of amorphous Sc₀.₇Y₀.₃O₁.₅ and 4H-SiC(0001), with two interfaces", "formula": "Sc28Y12C120H24O72Si120", "method": "Quenched from the melt with the learned potential PET-MAD, and partly relaxed in r²SCAN with the channel's inner planes held. The barriers use this stack's line-up, HSE06 edges for the channel, and dielectric-dependent PBE0 edges for the vibrating glass. The channel is two mirrored halves, whose backs are capped with hydrogen and face each other across a gap.", "check_against_measurements": {"summary": "Barriers for holes were compared with 18 photoemission values from three groups, mostly of simple oxides on GaN. A change of insulator within one group's values was 0.63 eV off, against 1.03 eV for predicting no change, but among the metal oxides alone it was hardly better than predicting no change. Barriers for electrons failed the same check (1.6 eV off, no better than no change), and oxynitrides, the interface's own dipole and the other properties are unchecked.", "properties": {"barrier for holes": {"bar": "missed, with an error in a change of 0.63 eV, where 0.5 was allowed and predicting no change gives 1.03", "least_change_taken_as_resolved": "0.65 eV"}}, "failed": {"barrier for electrons": "an error in a change of 1.63 eV, against a bar of 0.50 and 1.60 for predicting no change"}}, "known_limit": "Against 12 measured cases on GaN and SiC, ten of this method's conduction edges were within about 0.8 eV, as often high as low. MgO's was about 3 eV too low, and that of an oxide of Al and Ti 1.5 eV too high. So a change in the barrier for electrons between insulators was no better than predicting none.", "caveats": ["By our own rule, a cell is partly crystallised if its cations' strongest Bragg peak is over half a perfect crystal's. Glassy ones have 0.15 to 0.4 of it, and some lie between.", "The hybrid's gaps of these glasses can miss those of real films by about 2 eV either way. Silica's is 9.9 eV against a measured 8.9 (Afanas'ev and Stesmans, 2000), and MgO's barriers on GaN are 2.3 eV for holes and 0.1 for electrons, against a measured 1.2 and 2.8 (Supardan and colleagues, 2019)."], "quench_ps": 13.8, "partly_crystallised": false, "strongest_bragg_peak_of_the_cations": 0.342, "barriers_ev": {"electrons": -0.137, "holes": 2.825}, "r2scan_gap_at_one_k_point_ev": 2.429, "largest_force_left_ev_angstrom": 0.097, "structure_from_learned_potential": {"lattice_angstrom": [[9.228, 5.328, 0.0], [-9.228, 5.328, 0.0], [0.0, 0.0, 44.269]], "sites_fractional": [["Si", 0.9987, 0.5063, 0.6182], ["Si", 0.1584, 0.8345, 0.6192], ["Si", 0.9947, 0.0009, 0.6198], ["Si", 0.1621, 0.3332, 0.6194], ["Si", 0.3316, 0.6671, 0.6207], ["Si", 0.3314, 0.1691, 0.6182], ["Si", 0.5015, 0.503, 0.6201], ["Si", 0.6651, 0.8368, 0.6203], ["Si", 0.5005, 0.0043, 0.6198], ["Si", 0.6684, 0.3372, 0.6192], ["Si", 0.8288, 0.6689, 0.6193], ["Si", 0.8322, 0.1708, 0.6186], ["C", 0.1674, 0.6709, 0.6053], ["C", 0.3309, 0.0002, 0.6056], ["C", 0.1631, 0.1678, 0.605], ["C", 0.3319, 0.5004, 0.6062], ["C", 0.4978, 0.8349, 0.6061], ["C", 0.5001, 0.3365, 0.6051], ["C", 0.664, 0.6699, 0.6052], ["C", 0.83, 0.0023, 0.6051], ["C", 0.6652, 0.1688, 0.6047], ["C", 0.8323, 0.5043, 0.6044], ["C", 0.9949, 0.8348, 0.6046], ["C", 0.9989, 0.3374, 0.6048], ["Si", 0.1672, 0.6676, 0.5625], ["Si", 0.333, 0.9997, 0.5625], ["Si", 0.1658, 0.1669, 0.5624], ["Si", 0.3332, 0.5, 0.5628], ["Si", 0.4996, 0.8335, 0.5629], ["Si", 0.5002, 0.3342, 0.5624], ["Si", 0.6661, 0.6673, 0.5625], ["Si", 0.8325, 0.0, 0.5625], ["Si", 0.6662, 0.1667, 0.5622], ["Si", 0.8331, 0.5008, 0.5621], ["Si", 0.999, 0.8335, 0.5623], ["Si", 0.9999, 0.334, 0.5622], ["C", 0.1667, 0.5, 0.5481], ["C", 0.3333, 0.8333, 0.5481], ["C", 0.1667, 1.0, 0.5481], ["C", 0.3333, 0.3333, 0.5481], ["C", 0.5, 0.6667, 0.5481], ["C", 0.5, 0.1667, 0.5481], ["C", 0.6667, 0.5, 0.5481], ["C", 0.8333, 0.8333, 0.5481], ["C", 0.6667, 1.0, 0.5481], ["C", 0.8333, 0.3333, 0.5481], ["C", 0.0, 0.6667, 0.5481], ["C", 0.0, 0.1667, 0.5481], ["Si", 0.1667, 0.5, 0.5053], ["Si", 0.3333, 0.8333, 0.5053], ["Si", 0.1667, 1.0, 0.5053], ["Si", 0.3333, 0.3333, 0.5053], ["Si", 0.5, 0.6667, 0.5053], ["Si", 0.5, 0.1667, 0.5053], ["Si", 0.6667, 0.5, 0.5053], ["Si", 0.8333, 0.8333, 0.5053], ["Si", 0.6667, 1.0, 0.5053], ["Si", 0.8333, 0.3333, 0.5053], ["Si", 0.0, 0.6667, 0.5053], ["Si", 0.0, 0.1667, 0.5053], ["C", 0.1667, 0.6667, 0.491], ["C", 0.3333, 0.0, 0.491], ["C", 0.1667, 0.1667, 0.491], ["C", 0.3333, 0.5, 0.491], ["C", 0.5, 0.8333, 0.491], ["C", 0.5, 0.3333, 0.491], ["C", 0.6667, 0.6667, 0.491], ["C", 0.8333, 0.0, 0.491], ["C", 0.6667, 0.1667, 0.491], ["C", 0.8333, 0.5, 0.491], ["C", 0.0, 0.8333, 0.491], ["C", 0.0, 0.3333, 0.491], ["Si", 0.1667, 0.6667, 0.4484], ["Si", 0.3333, 0.0, 0.4484], ["Si", 0.1667, 0.1667, 0.4484], ["Si", 0.3333, 0.5, 0.4484], ["Si", 0.5, 0.8333, 0.4484], ["Si", 0.5, 0.3333, 0.4484], ["Si", 0.6667, 0.6667, 0.4484], ["Si", 0.8333, 0.0, 0.4484], ["Si", 0.6667, 0.1667, 0.4484], ["Si", 0.8333, 0.5, 0.4484], ["Si", 0.0, 0.8333, 0.4484], ["Si", 0.0, 0.3333, 0.4484], ["C", 1.0, 0.5, 0.4343], ["C", 0.1667, 0.8333, 0.4343], ["C", 0.0, 0.0, 0.4343], ["C", 0.1667, 0.3333, 0.4343], ["C", 0.3333, 0.6667, 0.4343], ["C", 0.3333, 0.1667, 0.4343], ["C", 0.5, 0.5, 0.4343], ["C", 0.6667, 0.8333, 0.4343], ["C", 0.5, 1.0, 0.4343], ["C", 0.6667, 0.3333, 0.4343], ["C", 0.8333, 0.6667, 0.4343], ["C", 0.8333, 0.1667, 0.4343], ["Si", 1.0, 0.5, 0.3915], ["Si", 0.1667, 0.8333, 0.3915], ["Si", 0.0, 0.0, 0.3915], ["Si", 0.1667, 0.3333, 0.3915], ["Si", 0.3333, 0.6667, 0.3915], ["Si", 0.3333, 0.1667, 0.3915], ["Si", 0.5, 0.5, 0.3915], ["Si", 0.6667, 0.8333, 0.3915], ["Si", 0.5, 1.0, 0.3915], ["Si", 0.6667, 0.3333, 0.3915], ["Si", 0.8333, 0.6667, 0.3915], ["Si", 0.8333, 0.1667, 0.3915], ["C", 0.1667, 0.6667, 0.3773], ["C", 0.3333, 0.0, 0.3773], ["C", 0.1667, 0.1667, 0.3773], ["C", 0.3333, 0.5, 0.3773], ["C", 0.5, 0.8333, 0.3773], ["C", 0.5, 0.3333, 0.3773], ["C", 0.6667, 0.6667, 0.3773], ["C", 0.8333, 0.0, 0.3773], ["C", 0.6667, 0.1667, 0.3773], ["C", 0.8333, 0.5, 0.3773], ["C", 0.0, 0.8333, 0.3773], ["C", 0.0, 0.3333, 0.3773], ["H", 0.1667, 0.6667, 0.3531], ["H", 0.3333, 0.0, 0.3531], ["H", 0.1667, 0.1667, 0.3531], ["H", 0.3333, 0.5, 0.3531], ["H", 0.5, 0.8333, 0.3531], ["H", 0.5, 0.3333, 0.3531], ["H", 0.6667, 0.6667, 0.3531], ["H", 0.8333, 0.0, 0.3531], ["H", 0.6667, 0.1667, 0.3531], ["H", 0.8333, 0.5, 0.3531], ["H", 0.0, 0.8333, 0.3531], ["H", 0.0, 0.3333, 0.3531], ["Si", 0.0025, 0.4994, 0.0001], ["Si", 0.1705, 0.8304, 0.9991], ["Si", 0.0055, 0.0007, 0.9993], ["Si", 0.1696, 0.3382, 0.9986], ["Si", 0.3406, 0.6711, 0.9991], ["Si", 0.3355, 0.1685, 0.9992], ["Si", 0.5065, 0.4996, 0.9979], ["Si", 0.6687, 0.8323, 0.9998], ["Si", 0.5052, 0.0052, 0.0001], ["Si", 0.6759, 0.336, 0.0024], ["Si", 0.8372, 0.6696, 0.9997], ["Si", 0.8371, 0.1627, 0.0007], ["C", 0.1711, 0.6655, 0.0137], ["C", 0.3347, 0.001, 0.0132], ["C", 0.1695, 0.1698, 0.0133], ["C", 0.3396, 0.5027, 0.0125], ["C", 0.5041, 0.8365, 0.0141], ["C", 0.5038, 0.3332, 0.0136], ["C", 0.669, 0.666, 0.0138], ["C", 0.8371, 0.9967, 0.0139], ["C", 0.672, 0.1675, 0.0152], ["C", 0.8395, 0.5051, 0.0148], ["C", 0.005, 0.8344, 0.0137], ["C", 0.0024, 0.3334, 0.0143], ["Si", 0.1675, 0.6664, 0.0566], ["Si", 0.3332, 0.0002, 0.0564], ["Si", 0.167, 0.1672, 0.0564], ["Si", 0.3346, 0.5006, 0.056], ["Si", 0.5005, 0.8337, 0.0567], ["Si", 0.5001, 0.3334, 0.0566], ["Si", 0.6667, 0.6663, 0.0566], ["Si", 0.834, 0.9992, 0.0567], ["Si", 0.6675, 0.1665, 0.0573], ["Si", 0.8347, 0.5014, 0.0572], ["Si", 0.0008, 0.8336, 0.0566], ["Si", 0.0006, 0.3334, 0.0568], ["C", 0.1667, 0.5, 0.071], ["C", 0.3333, 0.8333, 0.071], ["C", 0.1667, 1.0, 0.071], ["C", 0.3333, 0.3333, 0.071], ["C", 0.5, 0.6667, 0.071], ["C", 0.5, 0.1667, 0.071], ["C", 0.6667, 0.5, 0.071], ["C", 0.8333, 0.8333, 0.071], ["C", 0.6667, 1.0, 0.071], ["C", 0.8333, 0.3333, 0.071], ["C", 0.0, 0.6667, 0.071], ["C", 0.0, 0.1667, 0.071], ["Si", 0.1667, 0.5, 0.1138], ["Si", 0.3333, 0.8333, 0.1138], ["Si", 0.1667, 1.0, 0.1138], ["Si", 0.3333, 0.3333, 0.1138], ["Si", 0.5, 0.6667, 0.1138], ["Si", 0.5, 0.1667, 0.1138], ["Si", 0.6667, 0.5, 0.1138], ["Si", 0.8333, 0.8333, 0.1138], ["Si", 0.6667, 1.0, 0.1138], ["Si", 0.8333, 0.3333, 0.1138], ["Si", 0.0, 0.6667, 0.1138], ["Si", 0.0, 0.1667, 0.1138], ["C", 0.1667, 0.6667, 0.128], ["C", 0.3333, 0.0, 0.128], ["C", 0.1667, 0.1667, 0.128], ["C", 0.3333, 0.5, 0.128], ["C", 0.5, 0.8333, 0.128], ["C", 0.5, 0.3333, 0.128], ["C", 0.6667, 0.6667, 0.128], ["C", 0.8333, 0.0, 0.128], ["C", 0.6667, 0.1667, 0.128], ["C", 0.8333, 0.5, 0.128], ["C", 0.0, 0.8333, 0.128], ["C", 0.0, 0.3333, 0.128], ["Si", 0.1667, 0.6667, 0.1706], ["Si", 0.3333, 0.0, 0.1706], ["Si", 0.1667, 0.1667, 0.1706], ["Si", 0.3333, 0.5, 0.1706], ["Si", 0.5, 0.8333, 0.1706], ["Si", 0.5, 0.3333, 0.1706], ["Si", 0.6667, 0.6667, 0.1706], ["Si", 0.8333, 0.0, 0.1706], ["Si", 0.6667, 0.1667, 0.1706], ["Si", 0.8333, 0.5, 0.1706], ["Si", 0.0, 0.8333, 0.1706], ["Si", 0.0, 0.3333, 0.1706], ["C", 1.0, 0.5, 0.1847], ["C", 0.1667, 0.8333, 0.1847], ["C", 0.0, 0.0, 0.1847], ["C", 0.1667, 0.3333, 0.1847], ["C", 0.3333, 0.6667, 0.1847], ["C", 0.3333, 0.1667, 0.1847], ["C", 0.5, 0.5, 0.1847], ["C", 0.6667, 0.8333, 0.1847], ["C", 0.5, 1.0, 0.1847], ["C", 0.6667, 0.3333, 0.1847], ["C", 0.8333, 0.6667, 0.1847], ["C", 0.8333, 0.1667, 0.1847], ["Si", 1.0, 0.5, 0.2275], ["Si", 0.1667, 0.8333, 0.2275], ["Si", 0.0, 0.0, 0.2275], ["Si", 0.1667, 0.3333, 0.2275], ["Si", 0.3333, 0.6667, 0.2275], ["Si", 0.3333, 0.1667, 0.2275], ["Si", 0.5, 0.5, 0.2275], ["Si", 0.6667, 0.8333, 0.2275], ["Si", 0.5, 1.0, 0.2275], ["Si", 0.6667, 0.3333, 0.2275], ["Si", 0.8333, 0.6667, 0.2275], ["Si", 0.8333, 0.1667, 0.2275], ["C", 0.1667, 0.6667, 0.2418], ["C", 0.3333, 0.0, 0.2418], ["C", 0.1667, 0.1667, 0.2418], ["C", 0.3333, 0.5, 0.2418], ["C", 0.5, 0.8333, 0.2418], ["C", 0.5, 0.3333, 0.2418], ["C", 0.6667, 0.6667, 0.2418], ["C", 0.8333, 0.0, 0.2418], ["C", 0.6667, 0.1667, 0.2418], ["C", 0.8333, 0.5, 0.2418], ["C", 0.0, 0.8333, 0.2418], ["C", 0.0, 0.3333, 0.2418], ["H", 0.1667, 0.6667, 0.2659], ["H", 0.3333, 0.0, 0.2659], ["H", 0.1667, 0.1667, 0.2659], ["H", 0.3333, 0.5, 0.2659], ["H", 0.5, 0.8333, 0.2659], ["H", 0.5, 0.3333, 0.2659], ["H", 0.6667, 0.6667, 0.2659], ["H", 0.8333, 0.0, 0.2659], ["H", 0.6667, 0.1667, 0.2659], ["H", 0.8333, 0.5, 0.2659], ["H", 0.0, 0.8333, 0.2659], ["H", 0.0, 0.3333, 0.2659], ["O", 0.2962, 0.027, 0.8374], ["Sc", 0.5029, 0.7398, 0.7469], ["Y", 0.1658, 0.6151, 0.9287], ["O", 0.6269, 0.4187, 0.7293], ["Sc", 0.0159, 0.8316, 0.9371], ["O", 0.3707, 0.8378, 0.9041], ["O", 0.5248, 0.4966, 0.9607], ["Sc", 0.0434, 0.853, 0.8099], ["O", 0.6671, 0.8414, 0.6578], ["O", 0.919, 0.4713, 0.712], ["O", 0.2843, 0.3178, 0.8882], ["O", 0.4579, 0.6079, 0.8354], ["Sc", 0.6627, 0.725, 0.8116], ["Y", 0.1545, 0.0838, 0.6893], ["Y", 0.2206, 0.8654, 0.8747], ["O", 0.89, 0.4969, 0.8563], ["O", 0.0856, 0.0644, 0.8096], ["Sc", 0.4387, 0.7362, 0.8713], ["O", 0.7255, 0.6639, 0.8495], ["O", 0.3178, 0.0385, 0.7084], ["O", 0.4142, 0.2157, 0.7671], ["O", 0.0198, 0.0009, 0.9617], ["Sc", 0.4531, 0.1913, 0.8137], ["Y", 0.5392, 0.3031, 0.934], ["O", 0.6548, 0.4999, 0.9035], ["O", 0.2115, 0.924, 0.7767], ["O", 0.1636, 0.4494, 0.7133], ["Sc", 0.1355, 0.5866, 0.7393], ["O", 0.6744, 0.3395, 0.6555], ["O", 0.8154, 0.4896, 0.7804], ["O", 0.488, 0.5933, 0.7156], ["Sc", 0.1263, 0.3719, 0.8747], ["O", 0.8385, 0.7097, 0.7163], ["O", 0.4607, 0.8769, 0.8372], ["O", 0.7013, 0.8668, 0.7207], ["Y", 0.69, 0.0282, 0.6903], ["O", 0.2447, 0.5769, 0.8835], ["O", 0.9965, 0.4899, 0.9629], ["O", 0.0069, 0.1307, 0.8658], ["O", 0.328, 0.3058, 0.7059], ["Sc", 0.8586, 0.6366, 0.8793], ["O", 0.4282, 0.8543, 0.727], ["O", 0.1132, 0.3813, 0.8275], ["O", 0.8528, 0.8009, 0.9079], ["O", 0.8855, 0.1213, 0.7764], ["O", 0.5091, 0.5127, 0.6578], ["Sc", 0.6686, 0.6732, 0.9335], ["Sc", 0.1997, 0.1327, 0.8572], ["O", 0.3496, 0.6877, 0.9615], ["Sc", 0.9833, 0.3558, 0.6819], ["O", 0.0526, 0.069, 0.7371], ["Sc", 0.8583, 0.9054, 0.8697], ["Sc", 0.0492, 0.269, 0.7452], ["O", 0.7695, 0.9362, 0.8329], ["O", 0.1311, 0.7333, 0.7144], ["O", 0.8391, 0.6833, 0.9623], ["Y", 0.972, 0.4843, 0.8122], ["Sc", 0.3112, 0.4677, 0.8045], ["O", 0.5109, 0.0134, 0.9635], ["Sc", 0.4392, 0.4035, 0.7439], ["Sc", 0.1981, 0.1128, 0.7704], ["O", 0.6356, 0.859, 0.7806], ["Sc", 0.6825, 0.6995, 0.6872], ["O", 0.1377, 0.8269, 0.6563], ["Sc", 0.6464, 0.008, 0.8107], ["Sc", 0.9598, 0.1556, 0.8197], ["O", 0.3369, 0.1806, 0.9615], ["Sc", 0.9567, 0.6488, 0.6871], ["Y", 0.7791, 0.322, 0.7445], ["O", 0.662, 0.2145, 0.9129], ["O", 0.3305, 0.1692, 0.6547], ["Y", 0.3139, 0.8428, 0.6841], ["O", 0.3051, 0.6571, 0.7764], ["O", 0.8371, 0.1811, 0.6556], ["O", 0.0108, 0.4148, 0.7665], ["O", 0.1695, 0.3441, 0.9617], ["O", 0.1624, 0.8121, 0.9622], ["O", 0.9901, 0.0008, 0.6562], ["Sc", 0.5111, 0.8646, 0.9379], ["O", 0.9734, 0.3534, 0.9031], ["O", 0.5527, 0.5711, 0.776], ["Y", 0.171, 0.1859, 0.9327], ["O", 0.6019, 0.1475, 0.7192], ["O", 0.0064, 0.8557, 0.8551], ["O", 0.1261, 0.7193, 0.822], ["O", 0.3477, 0.3089, 0.8266], ["Y", 0.5117, 0.4577, 0.8621], ["Sc", 0.8424, 0.939, 0.7546], ["O", 0.8384, 0.1523, 0.9641], ["O", 0.8186, 0.6685, 0.6564], ["O", 0.5765, 0.2984, 0.8482], ["O", 0.0462, 0.7049, 0.9051], ["O", 0.505, 0.0456, 0.7889], ["O", 0.657, 0.8218, 0.9626], ["O", 0.5071, 0.0083, 0.6575], ["O", 0.5786, 0.7583, 0.9032], ["O", 0.2405, 0.3308, 0.7683], ["O", 0.8843, 0.2012, 0.7154], ["Sc", 0.8417, 0.3016, 0.94], ["O", 0.153, 0.3346, 0.6571], ["Y", 0.7512, 0.2805, 0.8691], ["Sc", 0.7552, 0.6011, 0.7553], ["Sc", 0.318, 0.8311, 0.8017], ["O", 0.1891, 0.0272, 0.9002], ["O", 0.3302, 0.6616, 0.6583], ["O", 0.8, 0.2114, 0.8264], ["Y", 0.5117, 0.2579, 0.6885], ["Sc", 0.421, 0.0315, 0.7449], ["Sc", 0.331, 0.48, 0.6832], ["O", 0.998, 0.5164, 0.6552], ["O", 0.8548, 0.7876, 0.784], ["O", 0.6981, 0.3433, 0.9657]]}, "structure_after_r2scan": {"lattice_angstrom": [[9.228, 5.328, 0.0], [-9.228, 5.328, 0.0], [0.0, 0.0, 44.269]], "sites_fractional": [["Si", 0.9976, 0.5041, 0.618], ["Si", 0.1582, 0.8343, 0.6193], ["Si", 0.9932, 0.9995, 0.6195], ["Si", 0.1604, 0.3311, 0.6189], ["Si", 0.3303, 0.6639, 0.6206], ["Si", 0.33, 0.167, 0.6184], ["Si", 0.4994, 0.5009, 0.6195], ["Si", 0.664, 0.8343, 0.6196], ["Si", 0.4979, 0.0013, 0.6202], ["Si", 0.6654, 0.3347, 0.6194], ["Si", 0.8276, 0.6671, 0.6189], ["Si", 0.8305, 0.1689, 0.6179], ["C", 0.1664, 0.6697, 0.6055], ["C", 0.3302, 0.9992, 0.6056], ["C", 0.1623, 0.166, 0.605], ["C", 0.3304, 0.4984, 0.6058], ["C", 0.4964, 0.8329, 0.6062], ["C", 0.4982, 0.3345, 0.6051], ["C", 0.6628, 0.6679, 0.605], ["C", 0.8289, 0.0007, 0.6049], ["C", 0.6629, 0.1666, 0.605], ["C", 0.8305, 0.5019, 0.6047], ["C", 0.9941, 0.8334, 0.6047], ["C", 0.9975, 0.3358, 0.6045], ["Si", 0.1671, 0.6675, 0.5625], ["Si", 0.3329, 0.9994, 0.5626], ["Si", 0.1658, 0.1665, 0.5623], ["Si", 0.3329, 0.4996, 0.5626], ["Si", 0.4992, 0.8332, 0.5628], ["Si", 0.4998, 0.3338, 0.5624], ["Si", 0.666, 0.6669, 0.5623], ["Si", 0.8324, 0.9997, 0.5623], ["Si", 0.6656, 0.1663, 0.5623], ["Si", 0.8327, 0.5003, 0.5622], ["Si", 0.9989, 0.8332, 0.5623], ["Si", 0.9996, 0.3337, 0.562], ["C", 0.1667, 0.5, 0.5481], ["C", 0.3333, 0.8333, 0.5481], ["C", 0.1667, 1.0, 0.5481], ["C", 0.3333, 0.3333, 0.5481], ["C", 0.5, 0.6667, 0.5481], ["C", 0.5, 0.1667, 0.5481], ["C", 0.6667, 0.5, 0.5481], ["C", 0.8333, 0.8333, 0.5481], ["C", 0.6667, 1.0, 0.5481], ["C", 0.8333, 0.3333, 0.5481], ["C", 0.0, 0.6667, 0.5481], ["C", 0.0, 0.1667, 0.5481], ["Si", 0.1667, 0.5, 0.5053], ["Si", 0.3333, 0.8333, 0.5053], ["Si", 0.1667, 1.0, 0.5053], ["Si", 0.3333, 0.3333, 0.5053], ["Si", 0.5, 0.6667, 0.5053], ["Si", 0.5, 0.1667, 0.5053], ["Si", 0.6667, 0.5, 0.5053], ["Si", 0.8333, 0.8333, 0.5053], ["Si", 0.6667, 1.0, 0.5053], ["Si", 0.8333, 0.3333, 0.5053], ["Si", 0.0, 0.6667, 0.5053], ["Si", 0.0, 0.1667, 0.5053], ["C", 0.1667, 0.6667, 0.491], ["C", 0.3333, 0.0, 0.491], ["C", 0.1667, 0.1667, 0.491], ["C", 0.3333, 0.5, 0.491], ["C", 0.5, 0.8333, 0.491], ["C", 0.5, 0.3333, 0.491], ["C", 0.6667, 0.6667, 0.491], ["C", 0.8333, 0.0, 0.491], ["C", 0.6667, 0.1667, 0.491], ["C", 0.8333, 0.5, 0.491], ["C", 0.0, 0.8333, 0.491], ["C", 0.0, 0.3333, 0.491], ["Si", 0.1667, 0.6667, 0.4484], ["Si", 0.3333, 0.0, 0.4484], ["Si", 0.1667, 0.1667, 0.4484], ["Si", 0.3333, 0.5, 0.4484], ["Si", 0.5, 0.8333, 0.4484], ["Si", 0.5, 0.3333, 0.4484], ["Si", 0.6667, 0.6667, 0.4484], ["Si", 0.8333, 0.0, 0.4484], ["Si", 0.6667, 0.1667, 0.4484], ["Si", 0.8333, 0.5, 0.4484], ["Si", 0.0, 0.8333, 0.4484], ["Si", 0.0, 0.3333, 0.4484], ["C", 1.0, 0.5, 0.4343], ["C", 0.1667, 0.8333, 0.4343], ["C", 0.0, 0.0, 0.4343], ["C", 0.1667, 0.3333, 0.4343], ["C", 0.3333, 0.6667, 0.4343], ["C", 0.3333, 0.1667, 0.4343], ["C", 0.5, 0.5, 0.4343], ["C", 0.6667, 0.8333, 0.4343], ["C", 0.5, 1.0, 0.4343], ["C", 0.6667, 0.3333, 0.4343], ["C", 0.8333, 0.6667, 0.4343], ["C", 0.8333, 0.1667, 0.4343], ["Si", 1.0, 0.5, 0.3915], ["Si", 0.1667, 0.8333, 0.3915], ["Si", 0.0, 0.0, 0.3915], ["Si", 0.1667, 0.3333, 0.3915], ["Si", 0.3333, 0.6667, 0.3915], ["Si", 0.3333, 0.1667, 0.3915], ["Si", 0.5, 0.5, 0.3915], ["Si", 0.6667, 0.8333, 0.3915], ["Si", 0.5, 1.0, 0.3915], ["Si", 0.6667, 0.3333, 0.3915], ["Si", 0.8333, 0.6667, 0.3915], ["Si", 0.8333, 0.1667, 0.3915], ["C", 0.1667, 0.6667, 0.3773], ["C", 0.3333, 0.0, 0.3773], ["C", 0.1667, 0.1667, 0.3773], ["C", 0.3333, 0.5, 0.3773], ["C", 0.5, 0.8333, 0.3773], ["C", 0.5, 0.3333, 0.3773], ["C", 0.6667, 0.6667, 0.3773], ["C", 0.8333, 0.0, 0.3773], ["C", 0.6667, 0.1667, 0.3773], ["C", 0.8333, 0.5, 0.3773], ["C", 0.0, 0.8333, 0.3773], ["C", 0.0, 0.3333, 0.3773], ["H", 0.1667, 0.6667, 0.3531], ["H", 0.3333, 0.0, 0.3531], ["H", 0.1667, 0.1667, 0.3531], ["H", 0.3333, 0.5, 0.3531], ["H", 0.5, 0.8333, 0.3531], ["H", 0.5, 0.3333, 0.3531], ["H", 0.6667, 0.6667, 0.3531], ["H", 0.8333, 0.0, 0.3531], ["H", 0.6667, 0.1667, 0.3531], ["H", 0.8333, 0.5, 0.3531], ["H", 0.0, 0.8333, 0.3531], ["H", 0.0, 0.3333, 0.3531], ["Si", 0.0012, 0.4973, 0.0004], ["Si", 0.1697, 0.8281, 0.9994], ["Si", 0.0034, 0.9966, 0.9994], ["Si", 0.1686, 0.3365, 0.9987], ["Si", 0.3395, 0.6687, 0.9993], ["Si", 0.334, 0.166, 0.9996], ["Si", 0.5053, 0.4975, 0.9983], ["Si", 0.6673, 0.8304, 0.9999], ["Si", 0.5036, 0.003, 0.0001], ["Si", 0.6747, 0.3341, 0.0024], ["Si", 0.8364, 0.6675, 1.0], ["Si", 0.8361, 0.1611, 0.0008], ["C", 0.1703, 0.6633, 0.0138], ["C", 0.334, 0.9992, 0.0133], ["C", 0.1679, 0.1675, 0.0131], ["C", 0.3386, 0.5006, 0.0126], ["C", 0.5032, 0.8349, 0.0141], ["C", 0.5029, 0.3312, 0.0136], ["C", 0.6682, 0.6647, 0.0138], ["C", 0.8359, 0.9949, 0.0138], ["C", 0.6708, 0.1656, 0.015], ["C", 0.8381, 0.5029, 0.0148], ["C", 0.0042, 0.832, 0.0139], ["C", 0.0015, 0.3314, 0.0143], ["Si", 0.1673, 0.6659, 0.0566], ["Si", 0.3331, 0.9998, 0.0564], ["Si", 0.1666, 0.1668, 0.0563], ["Si", 0.3344, 0.5002, 0.0561], ["Si", 0.5004, 0.8335, 0.0567], ["Si", 0.5001, 0.3329, 0.0567], ["Si", 0.6666, 0.6661, 0.0566], ["Si", 0.8337, 0.9987, 0.0567], ["Si", 0.6672, 0.1661, 0.0572], ["Si", 0.8345, 0.501, 0.0572], ["Si", 0.0007, 0.8331, 0.0566], ["Si", 0.0004, 0.333, 0.0568], ["C", 0.1667, 0.5, 0.071], ["C", 0.3333, 0.8333, 0.071], ["C", 0.1667, 1.0, 0.071], ["C", 0.3333, 0.3333, 0.071], ["C", 0.5, 0.6667, 0.071], ["C", 0.5, 0.1667, 0.071], ["C", 0.6667, 0.5, 0.071], ["C", 0.8333, 0.8333, 0.071], ["C", 0.6667, 1.0, 0.071], ["C", 0.8333, 0.3333, 0.071], ["C", 0.0, 0.6667, 0.071], ["C", 0.0, 0.1667, 0.071], ["Si", 0.1667, 0.5, 0.1138], ["Si", 0.3333, 0.8333, 0.1138], ["Si", 0.1667, 1.0, 0.1138], ["Si", 0.3333, 0.3333, 0.1138], ["Si", 0.5, 0.6667, 0.1138], ["Si", 0.5, 0.1667, 0.1138], ["Si", 0.6667, 0.5, 0.1138], ["Si", 0.8333, 0.8333, 0.1138], ["Si", 0.6667, 1.0, 0.1138], ["Si", 0.8333, 0.3333, 0.1138], ["Si", 0.0, 0.6667, 0.1138], ["Si", 0.0, 0.1667, 0.1138], ["C", 0.1667, 0.6667, 0.128], ["C", 0.3333, 0.0, 0.128], ["C", 0.1667, 0.1667, 0.128], ["C", 0.3333, 0.5, 0.128], ["C", 0.5, 0.8333, 0.128], ["C", 0.5, 0.3333, 0.128], ["C", 0.6667, 0.6667, 0.128], ["C", 0.8333, 0.0, 0.128], ["C", 0.6667, 0.1667, 0.128], ["C", 0.8333, 0.5, 0.128], ["C", 0.0, 0.8333, 0.128], ["C", 0.0, 0.3333, 0.128], ["Si", 0.1667, 0.6667, 0.1706], ["Si", 0.3333, 0.0, 0.1706], ["Si", 0.1667, 0.1667, 0.1706], ["Si", 0.3333, 0.5, 0.1706], ["Si", 0.5, 0.8333, 0.1706], ["Si", 0.5, 0.3333, 0.1706], ["Si", 0.6667, 0.6667, 0.1706], ["Si", 0.8333, 0.0, 0.1706], ["Si", 0.6667, 0.1667, 0.1706], ["Si", 0.8333, 0.5, 0.1706], ["Si", 0.0, 0.8333, 0.1706], ["Si", 0.0, 0.3333, 0.1706], ["C", 1.0, 0.5, 0.1847], ["C", 0.1667, 0.8333, 0.1847], ["C", 0.0, 0.0, 0.1847], ["C", 0.1667, 0.3333, 0.1847], ["C", 0.3333, 0.6667, 0.1847], ["C", 0.3333, 0.1667, 0.1847], ["C", 0.5, 0.5, 0.1847], ["C", 0.6667, 0.8333, 0.1847], ["C", 0.5, 1.0, 0.1847], ["C", 0.6667, 0.3333, 0.1847], ["C", 0.8333, 0.6667, 0.1847], ["C", 0.8333, 0.1667, 0.1847], ["Si", 1.0, 0.5, 0.2275], ["Si", 0.1667, 0.8333, 0.2275], ["Si", 0.0, 0.0, 0.2275], ["Si", 0.1667, 0.3333, 0.2275], ["Si", 0.3333, 0.6667, 0.2275], ["Si", 0.3333, 0.1667, 0.2275], ["Si", 0.5, 0.5, 0.2275], ["Si", 0.6667, 0.8333, 0.2275], ["Si", 0.5, 1.0, 0.2275], ["Si", 0.6667, 0.3333, 0.2275], ["Si", 0.8333, 0.6667, 0.2275], ["Si", 0.8333, 0.1667, 0.2275], ["C", 0.1667, 0.6667, 0.2418], ["C", 0.3333, 0.0, 0.2418], ["C", 0.1667, 0.1667, 0.2418], ["C", 0.3333, 0.5, 0.2418], ["C", 0.5, 0.8333, 0.2418], ["C", 0.5, 0.3333, 0.2418], ["C", 0.6667, 0.6667, 0.2418], ["C", 0.8333, 0.0, 0.2418], ["C", 0.6667, 0.1667, 0.2418], ["C", 0.8333, 0.5, 0.2418], ["C", 0.0, 0.8333, 0.2418], ["C", 0.0, 0.3333, 0.2418], ["H", 0.1667, 0.6667, 0.2659], ["H", 0.3333, 0.0, 0.2659], ["H", 0.1667, 0.1667, 0.2659], ["H", 0.3333, 0.5, 0.2659], ["H", 0.5, 0.8333, 0.2659], ["H", 0.5, 0.3333, 0.2659], ["H", 0.6667, 0.6667, 0.2659], ["H", 0.8333, 0.0, 0.2659], ["H", 0.6667, 0.1667, 0.2659], ["H", 0.8333, 0.5, 0.2659], ["H", 0.0, 0.8333, 0.2659], ["H", 0.0, 0.3333, 0.2659], ["O", 0.283, 0.0075, 0.8394], ["Sc", 0.4944, 0.7158, 0.7477], ["Y", 0.1665, 0.592, 0.9291], ["O", 0.6117, 0.3872, 0.7313], ["Sc", 0.0232, 0.825, 0.9362], ["O", 0.3627, 0.8145, 0.904], ["O", 0.5232, 0.4931, 0.961], ["Sc", 0.024, 0.8291, 0.8112], ["O", 0.6645, 0.835, 0.6573], ["O", 0.8842, 0.4362, 0.7087], ["O", 0.2707, 0.2845, 0.8887], ["O", 0.4506, 0.5894, 0.8355], ["Sc", 0.6523, 0.7062, 0.8116], ["Y", 0.1476, 0.0586, 0.6887], ["Y", 0.2093, 0.84, 0.8749], ["O", 0.8776, 0.477, 0.8564], ["O", 0.0706, 0.0412, 0.8102], ["Sc", 0.4424, 0.7248, 0.872], ["O", 0.7166, 0.6482, 0.8499], ["O", 0.3105, 0.0158, 0.7092], ["O", 0.3954, 0.1865, 0.7673], ["O", 0.0146, 0.9908, 0.9619], ["Sc", 0.433, 0.1701, 0.8148], ["Y", 0.5334, 0.2964, 0.9346], ["O", 0.6424, 0.49, 0.9036], ["O", 0.1923, 0.8961, 0.7782], ["O", 0.1599, 0.4428, 0.7136], ["Sc", 0.1509, 0.589, 0.7408], ["O", 0.666, 0.335, 0.6559], ["O", 0.8099, 0.4731, 0.7804], ["O", 0.4803, 0.5725, 0.7159], ["Sc", 0.1203, 0.3513, 0.8754], ["O", 0.8162, 0.6839, 0.7161], ["O", 0.4464, 0.8566, 0.8385], ["O", 0.6823, 0.8508, 0.7208], ["Y", 0.693, 0.0193, 0.6883], ["O", 0.265, 0.5479, 0.887], ["O", 0.9938, 0.4856, 0.9632], ["O", 0.9858, 0.1082, 0.8673], ["O", 0.3158, 0.2848, 0.7062], ["Sc", 0.85, 0.6209, 0.8797], ["O", 0.3747, 0.7991, 0.7324], ["O", 0.0996, 0.3595, 0.8284], ["O", 0.8508, 0.7802, 0.9085], ["O", 0.8803, 0.1083, 0.7762], ["O", 0.5045, 0.5103, 0.6573], ["Sc", 0.6731, 0.6689, 0.9352], ["Sc", 0.1725, 0.0954, 0.8602], ["O", 0.3506, 0.6838, 0.9617], ["Sc", 0.9795, 0.3473, 0.6815], ["O", 0.0409, 0.0474, 0.7367], ["Sc", 0.8247, 0.8796, 0.8725], ["Sc", 0.0467, 0.2583, 0.7446], ["O", 0.7544, 0.9157, 0.833], ["O", 0.1082, 0.7042, 0.713], ["O", 0.8378, 0.6791, 0.9626], ["Y", 0.9629, 0.4644, 0.8122], ["Sc", 0.2979, 0.4472, 0.8052], ["O", 0.508, 0.009, 0.9633], ["Sc", 0.4254, 0.3771, 0.7441], ["Sc", 0.1801, 0.0862, 0.7707], ["O", 0.6249, 0.8426, 0.7808], ["Sc", 0.6697, 0.6845, 0.6859], ["O", 0.1418, 0.8328, 0.6566], ["Sc", 0.6311, 0.9875, 0.8113], ["Sc", 0.9453, 0.1322, 0.8205], ["O", 0.3331, 0.176, 0.9618], ["Sc", 0.9335, 0.6197, 0.687], ["Y", 0.7732, 0.3008, 0.7446], ["O", 0.6591, 0.2102, 0.9129], ["O", 0.3279, 0.165, 0.6552], ["Y", 0.3012, 0.8212, 0.6845], ["O", 0.2926, 0.6292, 0.7811], ["O", 0.8343, 0.1778, 0.655], ["O", 0.0084, 0.406, 0.7653], ["O", 0.1686, 0.3431, 0.9617], ["O", 0.1639, 0.8096, 0.9626], ["O", 0.9857, 0.9994, 0.656], ["Sc", 0.5104, 0.8624, 0.9382], ["O", 0.9792, 0.3477, 0.9046], ["O", 0.5407, 0.5535, 0.7755], ["Y", 0.1619, 0.1758, 0.9344], ["O", 0.5909, 0.1118, 0.7211], ["O", 0.994, 0.8439, 0.8563], ["O", 0.1139, 0.7001, 0.8246], ["O", 0.3339, 0.2889, 0.8268], ["Y", 0.496, 0.4347, 0.8624], ["Sc", 0.8304, 0.9242, 0.7542], ["O", 0.8366, 0.1506, 0.9641], ["O", 0.8148, 0.6646, 0.6561], ["O", 0.5651, 0.2804, 0.848], ["O", 0.0406, 0.6805, 0.9053], ["O", 0.4854, 0.0207, 0.7904], ["O", 0.654, 0.818, 0.9624], ["O", 0.5006, 0.0015, 0.6583], ["O", 0.6114, 0.7891, 0.8998], ["O", 0.2307, 0.3098, 0.7688], ["O", 0.8831, 0.1864, 0.7148], ["Sc", 0.8393, 0.2999, 0.9403], ["O", 0.1497, 0.3317, 0.6565], ["Y", 0.738, 0.2618, 0.8685], ["Sc", 0.7406, 0.578, 0.7553], ["Sc", 0.3036, 0.8083, 0.8031], ["O", 0.1695, 0.9968, 0.9028], ["O", 0.3284, 0.6541, 0.6582], ["O", 0.7866, 0.1914, 0.8257], ["Y", 0.5059, 0.232, 0.6889], ["Sc", 0.4072, 0.0061, 0.7463], ["Sc", 0.3244, 0.463, 0.6832], ["O", 0.9983, 0.5116, 0.6551], ["O", 0.8412, 0.7691, 0.7835], ["O", 0.6949, 0.3399, 0.9656]]}, "definitions": "The barrier for holes is the channel's valence edge less the insulator's, and that for electrons is the insulator's conduction edge less the channel's. By our own rule, the glass's valence edge passes over one filled level for every 20 anions, which in oxides usually puts it 0.2 to 0.7 eV under the highest, and with nitrogen can put it further. Its conduction edge passes over up to as many empty levels that are spread over fewer than ten atoms.", "run_times": ["r²SCAN and HSE06 on the channel's crystal (8 atoms): 8 s on 16 vCPUs (Intel Xeon).", "melt, quench and vibrations of the glass with PET-MAD, 6 runs (100 atoms): 2,417 to 2,823 s each on 4 vCPUs (AMD EPYC).", "r²SCAN relaxation of the glass in the DFT code, 6 runs (100 atoms): 148 to 355 s each on 16 vCPUs (AMD EPYC, Intel Xeon).", "levels of the glass in the DFT code, once with HSE06 and twice with dielectric-dependent PBE0, 6 runs (100 atoms): 226 to 537 s each on 16 vCPUs (AMD EPYC, Intel Xeon).", "melt and quench of the insulator on the channel with PET-MAD, 10 runs (280 atoms): 1,097 to 1,661 s each on 16 vCPUs (AMD EPYC).", "r²SCAN relaxation of the stack in the DFT code, 10 runs (376 atoms): 222 to 621 s each on 16 vCPUs (AMD EPYC, Intel Xeon)."]}